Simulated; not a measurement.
{"formula": "ScFeNi2C", "space_group": "P4/mmm", "property": "Bader charges", "method": {"name": "r²SCAN, with Bader's analysis of the density", "program": "our DFT code", "known_error": "In our tests on over 100 crystals, our DFT code's and VASP's mean charges of an element differed by 0.01 e in the median, and by about 0.3 e at most, in perchlorates, where our DFT code's match a calculation with all the electrons."}, "notes": ["A Bader charge is not an oxidation state: in a salt it's usually smaller, and in an alloy it also counts how the atoms share the space.", "Our own script averages the atoms' charges, and gives any maximum of the density on a bond between two like atoms of a non-metal or metalloid to those atoms.", "Electrons between the atoms, as in an electride, count as an atom's unless the density has a maximum there.", "The remaining notes are on the crystal's structure and ground state.", "r²SCAN puts the magnetic metals Cr, Fe and Co too low in energy beside many of their compounds, so one that has been made can seem unstable, most of all where that element is among its competing phases.", "r²SCAN can give a metal moments that are too large, or that the real one lacks, and can choose the wrong order."], "caution": "The crystal's structure or ground state is in some doubt; see the notes after the results.", "structure": {"cell": {"a": 3.86, "c": 3.847}, "sites": [["Sc", "1a", 0, 0, 0], ["Fe", "1c", 0.5, 0.5, 0], ["Ni", "2e", 0, 0.5, 0.5], ["C", "1d", 0.5, 0.5, 0.5]], "relaxed_in": "r²SCAN", "starting_structure": "a calculated one from the Alexandria database"}, "values": {"mean_charges_e": {"Sc": 1.56, "Fe": 0.12, "Ni": -0.21, "C": -1.26}, "mean_basin_volumes_Å3": {"Sc": 10.1, "Fe": 12.5, "Ni": 12.9, "C": 8.9}}, "ground_state": {"method": "r²SCAN", "program": "our DFT code", "energy_above_hull_meV_per_atom": 138, "magnetic_order": "antiferromagnetic"}, "notes_on_the_results": {"notes": ["The remaining notes are on the crystal's structure and ground state.", "Against the structure on which the magnetic orders were first compared, the lowest one's relaxation strains the crystal by up to 1.5%."]}, "run_times": {"this_property": ["Our DFT code, r²SCAN single point with Bader charges (10 atoms, 1,024 k-points, spin-polarised): 22 s on 16 vCPUs (AMD EPYC)."]}}